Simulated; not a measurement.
{"formula": "NbSbF10", "space_group": "P-1", "property": "Mössbauer parameters", "of": {"nucleus": "121Sb"}, "method": {"name": "r²SCAN+rVV10", "program": "dft", "known_error": "In our tests its isomer shifts missed 16 measured ones by 0.5 mm/s on average, and its quadrupole couplings missed 83 measured ones of various elements, three of them Sb's, by 10% in the median."}, "notes": ["The parameters are for atoms at rest. The coupling is eQVzz, for a tabulated quadrupole moment Q of −543 mb (Stone, IAEA, INDC(NDS)-0833, 2021).", "The isomer shift is against InSb, from the density at the nucleus by a straight line that is fitted to measured shifts. In our tests that line put InSb itself at +0.47 mm/s, and not at zero. How well it ranks similar crystals hasn't been tested.", "Spin–orbit coupling is left out, which can move the gradients at and beside Sb. In our tests it moved some heavy elements' by next to nothing, and Bi's in Bi₂Se₃ by over half.", "The remaining notes are on the crystal's structure and ground state.", "The gap of a halide in r²SCAN+rVV10 is typically 25 to 35% too narrow, by our tests."], "values": {"sites": {"Sb": {"isomer_shift_mm_per_s": 9.87, "quadrupole_coupling_mm_per_s": 4.11, "Vzz_1e21_V_per_m2": -9.38, "asymmetry": 0.73, "Vzz_axis": "towards a neighbouring F"}}}, "structure": {"cell": {"a": 5.589, "b": 7.256, "c": 8.991, "alpha": 86.33, "beta": 72.12, "gamma": 79.11}, "sites": [["Nb", "2i", 0.1731, 0.3646, 0.214], ["Sb", "2i", 0.4783, 0.2284, 0.677], ["F", "2i", 0.0119, 0.7876, 0.836], ["F", "2i", 0.0793, 0.3328, 0.4275], ["F", "2i", 0.1771, 0.4327, 0.7154], ["F", "2i", 0.2151, 0.5313, 0.0467], ["F", "2i", 0.2789, 0.0658, 0.6456], ["F", "2i", 0.2236, 0.9483, 0.3469], ["F", "2i", 0.3452, 0.5767, 0.285], ["F", "2i", 0.3769, 0.1927, 0.8939], ["F", "2i", 0.4325, 0.6942, 0.531], ["F", "2i", 0.49, 0.2213, 0.165]], "relaxed_in": "r²SCAN+rVV10", "starting_structure": "a measured one from the Crystallography Open Database"}, "ground_state": {"method": "r²SCAN+rVV10", "program": "dft", "energy_above_hull_meV_per_atom": 0, "magnetic_order": "none"}, "notes_on_the_results": {"notes": ["By Löwdin's projections, Sb's valence shell holds 0.87 s and 1.45 p electrons, of which the p orbital along the axis of Vzz holds 0.48 electrons, and the two across it 0.48 each on average. These counts move charge from anions to cations, so they compare only between sites with like neighbours, and to about 0.03 electron. So small an imbalance says little about the gradient. In a few test crystals an s electron was worth about −19 mm/s of shift, and a p electron +1.", "The remaining notes are on the crystal's structure and ground state.", "Its volume ends 10% smaller and its cell's c ends 6% shorter than in the measured structure from which it began. The calculation leaves out thermal and zero-point expansion."]}, "run_times": {"this_property": ["r²SCAN+rVV10 single point with electric field gradients (24 atoms, 120 k-points): 25 s on 16 vCPUs (AMD EPYC).", "r²SCAN+rVV10 single point (24 atoms, 120 k-points): 18 s on 16 vCPUs (AMD EPYC).", "Together these used 11 vCPU-minutes."]}}